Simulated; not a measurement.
{"material": "amorphous SiO₂/largely crystalline HfO₂ with an oxide layer of 50% B and 50% Ba, at 10.9×10¹⁴ cations/cm²", "family": "thinner and thicker dipole layers between amorphous silica and largely crystalline hafnia", "design": {"dopant": "B", "codopant": "Ba", "share": 50, "cations": 12}, "added_cations_1e14_per_cm2": {"B": 5.44, "Ba": 5.44}, "method": "Learned potentials made this structure. NEP89 quenched the two films, and PET-MAD relaxed them, and then, with every mass set to 25 u, melted the middle of the stack at 5000 K, held it at 3200 K for 4.5 ps, cooled it to 1400 K in 9 ps and then to 100 K, and relaxed it. r²SCAN at 500 eV (PAW, Γ point, dipole correction) then relaxed it for up to 12 steps, towards 0.12 eV/Å. Atoms tagged 0 stayed where the potentials put them, and those tagged 2 moved as one body. The undoped stacks' and crystalline oxides' values were calculated beforehand in the DFT code, with the same PAW files. A threshold shift is the vacuum step of a blank, which is the same stack with a layer of HfO₂, less this stack's. The blank's layer has as many cations as this one. What HSE06 adds to the blank is taken from a blank with eight. No cell was tested for whether bonds still join the silica to the hafnia.", "check_against_measurements": "At this dose the method failed its check. With La, Al and Y, mean shifts from the blank were 0.37 V off, where predicting no shift gives 0.29, though the three came out in the measured order. From the stack with no layer, which wasn't the check's zero, they were 0.20 V off. The measured values were interpolated or scaled from other doses, and the other elements and quantities are unchecked at this one. No measured shift was compared for B. No measured shift was compared for Ba.", "limits": "There is no silicon channel, gate metal or fixed charge, and the layer was put at the interface by hand. The potentials have no explicit long-range electrostatics. PET-MAD's energies favour large dipoles more than r²SCAN's do, so it probably exaggerates differences between layers. The slab's free faces can set its gap. The melt's height is fixed by an assumed volume for each oxide, which the added thickness mostly repeats.", "note": "This is one small glass. Its step scatters from glass to glass by 0.6 to 1.2 V, depending on the layer, so only the mean of many is a prediction. A state's shares are as the DFT code divides it among the atoms, and another division would give other shares.", "zero_of_the_shifts": "The blank only adds HfO₂ to HfO₂, which should shift nothing, yet its vacuum step lies 0.41 ± 0.05 V from that of the stack with no layer, for an unknown cause. So the zero of these shifts is unsure by about that much, and those from the blank were mostly more negative than the measured ones.", "threshold_shift_of_all_cells_V": {"mean": -1.171, "standard_error": 0.091, "cells": 126, "mean_from_the_stack_with_no_layer": -0.758}, "r2SCAN": {"vacuum_step_hafnia_less_silica_eV": -1.221, "slab_gap_eV": 3.958, "highest_filled_state_shares": {"O": 0.95, "Si": 0.02, "Hf": 0.01, "Ba": 0.01, "B": 0.0}, "lowest_empty_state_shares": {"O": 0.4, "Si": 0.0, "Hf": 0.6, "Ba": 0.0, "B": 0.0}, "threshold_shift_V": 0.191, "largest_force_left_eV_per_angstrom": 0.113, "dopants": {"B": {"effective_coordination_number": 2.95, "oxygen_bond_angstrom": 1.37, "share_of_its_oxygens_on_Si": 0.07, "share_of_its_oxygens_on_Hf": 0.47}, "Ba": {"effective_coordination_number": 5.84, "oxygen_bond_angstrom": 2.738, "share_of_its_oxygens_on_Si": 0.38, "share_of_its_oxygens_on_Hf": 0.41}}, "Si_O_Si_bridges": 46, "oxygens_on_one_Si": 5, "O_O_bonds": 0}, "structure_from_the_learned_potentials": {"cell_angstrom": [10.5, 10.5, 31.0], "elements": "O Si O Si O O Si Si O Si O Si O O O O Si O O O O Si Si O O O Si O O O O O Si O O O O Si O O O O Si O O Si Si Si O O O Si O O Si O O O O O O Si Si O O O O O Si Si Si Si O Hf O O Hf O O O Hf Hf O O O Hf O Hf O Hf O O Hf O O O O Hf O O O O O Hf Hf O O Hf Hf O O Hf Hf O Hf O O Hf O O O O O O O O Hf O Hf O Hf O O O O O O Hf O O O Hf Hf Hf O O O O O O Ba Ba O B O O O Ba Ba O O Ba O B B O B B B O Ba", "tags": "001110000111110001010111100110010101011101101011111100110110000000000011112222222112121111212222121111112121222222222121111222211122121211112111111111111111111111111111111", "positions_angstrom": [[10.264, 2.8, 5.704], [2.263, 7.018, 7.249], [4.027, 5.587, 12.922], [7.045, 1.128, 14.276], [4.304, 7.194, 10.917], [3.798, 2.827, 8.494], [10.419, 5.594, 7.744], [8.931, 3.667, 6.213], [3.517, 6.931, 6.246], [5.018, 6.727, 12.318], [4.496, 1.258, 10.342], [3.486, 2.48, 10.076], [7.858, 3.904, 11.681], [5.667, 9.668, 11.219], [2.628, 7.058, 8.829], [5.298, 7.05, 8.07], [6.586, 6.3, 8.662], [8.298, 0.73, 15.334], [7.691, 7.498, 8.727], [8.732, 6.335, 10.868], [1.378, 5.684, 7.066], [2.479, 10.299, 13.884], [5.307, 9.61, 12.812], [9.133, 2.363, 10.082], [0.423, 0.064, 11.228], [4.754, 1.205, 6.552], [3.985, 2.627, 6.889], [7.124, 1.266, 10.684], [10.037, 2.199, 12.242], [5.816, 10.239, 8.523], [1.142, 0.468, 6.335], [5.092, 8.047, 13.242], [9.658, 3.0, 8.774], [1.7, 1.093, 13.152], [2.437, 2.69, 6.341], [1.911, 4.06, 13.11], [10.167, 6.987, 8.521], [7.448, 5.385, 11.264], [3.795, 3.775, 11.018], [6.582, 10.17, 13.653], [7.506, 3.908, 5.427], [1.823, 8.413, 10.78], [5.865, 0.395, 10.125], [3.308, 9.922, 7.645], [1.735, 8.921, 13.618], [5.055, 7.336, 6.482], [0.67, 9.38, 10.188], [9.047, 7.363, 9.624], [6.403, 5.515, 10.047], [7.818, 1.838, 13.052], [9.675, 8.683, 10.308], [2.895, 4.673, 12.054], [1.452, 8.335, 6.741], [1.031, 9.946, 8.741], [2.744, 7.126, 10.416], [1.968, 2.077, 10.61], [5.306, 8.948, 6.259], [2.12, 5.823, 11.147], [6.557, 6.112, 12.441], [5.923, 6.235, 5.617], [10.247, 4.506, 8.927], [1.723, 9.815, 7.319], [6.281, 4.722, 6.188], [6.855, 5.044, 7.677], [4.933, 3.802, 6.26], [8.547, 2.899, 7.596], [9.44, 5.187, 6.523], [0.447, 2.175, 8.189], [0.943, 2.064, 6.62], [4.836, 10.209, 7.217], [0.938, 1.523, 11.763], [8.352, 2.278, 11.531], [3.999, 10.412, 13.282], [0.912, 9.366, 20.219], [0.637, 6.464, 25.51], [0.632, 8.906, 25.571], [9.387, 2.518, 25.148], [2.383, 6.513, 23.551], [4.133, 6.463, 25.508], [2.384, 1.265, 23.567], [2.383, 7.759, 25.14], [4.169, 4.162, 20.031], [0.466, 8.676, 18.462], [9.384, 9.238, 23.758], [6.563, 10.243, 16.655], [5.886, 2.518, 25.149], [7.862, 7.613, 20.936], [5.969, 1.503, 21.308], [2.679, 7.92, 16.599], [2.233, 6.582, 21.433], [5.881, 6.517, 23.55], [5.687, 0.37, 19.708], [0.636, 5.1, 24.033], [2.384, 3.983, 23.752], [7.635, 8.906, 25.573], [0.635, 3.662, 25.568], [7.63, 0.204, 21.931], [9.384, 7.761, 25.141], [7.609, 5.218, 21.926], [9.396, 5.141, 19.951], [2.305, 5.464, 19.792], [4.115, 5.589, 21.772], [4.162, 0.162, 21.904], [9.336, 6.443, 21.468], [4.134, 10.352, 24.049], [0.583, 0.049, 21.949], [9.387, 6.513, 23.554], [0.762, 4.073, 19.913], [7.636, 10.354, 24.051], [5.886, 3.988, 23.754], [7.636, 1.22, 25.526], [2.385, 2.515, 25.149], [0.634, 10.352, 24.05], [9.388, 3.984, 23.75], [7.638, 5.1, 24.03], [0.638, 1.218, 25.526], [4.132, 8.904, 25.569], [9.355, 1.215, 21.459], [4.136, 1.218, 25.525], [9.902, 0.406, 19.602], [4.194, 2.717, 21.624], [0.689, 5.246, 21.892], [0.462, 2.579, 21.282], [5.886, 9.242, 23.762], [7.638, 3.662, 25.564], [5.885, 1.269, 23.567], [5.884, 7.76, 25.14], [4.86, 7.57, 17.557], [1.16, 9.354, 16.713], [3.63, 9.498, 18.051], [4.134, 5.099, 24.032], [2.383, 9.238, 23.758], [0.361, 7.738, 21.307], [9.385, 1.264, 23.568], [2.655, 8.313, 20.59], [7.633, 6.465, 25.504], [2.366, 0.309, 19.971], [2.42, 1.659, 21.431], [2.497, 2.961, 19.819], [5.83, 2.959, 19.792], [4.134, 3.661, 25.565], [7.513, 4.144, 19.825], [4.152, 9.656, 20.089], [6.09, 6.677, 21.432], [6.013, 2.09, 14.995], [4.279, 4.106, 17.975], [5.309, 8.141, 20.459], [9.476, 4.156, 16.07], [2.704, 4.157, 16.164], [8.507, 0.348, 17.747], [4.614, 1.396, 17.138], [7.315, 8.444, 18.461], [2.391, 0.195, 15.476], [7.771, 0.271, 16.56], [6.73, 6.444, 16.732], [5.972, 5.492, 19.826], [0.336, 0.673, 17.354], [0.904, 2.626, 15.294], [7.113, 4.483, 15.155], [10.495, 3.557, 18.153], [10.358, 8.546, 15.614], [9.601, 9.38, 13.464], [8.099, 3.745, 17.968], [9.368, 3.852, 17.384], [9.798, 0.523, 18.198], [7.948, 2.578, 21.032], [3.709, 8.304, 17.385], [3.769, 4.614, 16.813], [5.416, 6.518, 16.821], [4.535, 5.642, 16.165], [1.984, 6.36, 14.72]]}, "structure_after_r2SCAN": {"cell_angstrom": [10.5, 10.5, 31.0], "elements": "O Si O Si O O Si Si O Si O Si O O O O Si O O O O Si Si O O O Si O O O O O Si O O O O Si O O O O Si O O Si Si Si O O O Si O O Si O O O O O O Si Si O O O O O Si Si Si Si O Hf O O Hf O O O Hf Hf O O O Hf O Hf O Hf O O Hf O O O O Hf O O O O O Hf Hf O O Hf Hf O O Hf Hf O Hf O O Hf O O O O O O O O Hf O Hf O Hf O O O O O O Hf O O O Hf Hf Hf O O O O O O Ba Ba O B O O O Ba Ba O O Ba O B B O B B B O Ba", "tags": "001110000111110001010111100110010101011101101011111100110110000000000011112222222112121111212222121111112121222222222121111222211122121211112111111111111111111111111111111", "positions_angstrom": [[10.264, 2.8, 5.704], [2.263, 7.018, 7.249], [3.994, 5.597, 12.916], [6.975, 1.179, 14.231], [4.292, 7.216, 10.92], [3.798, 2.827, 8.494], [10.419, 5.594, 7.744], [8.931, 3.667, 6.213], [3.517, 6.931, 6.246], [4.984, 6.736, 12.328], [4.462, 1.243, 10.338], [3.474, 2.487, 10.072], [7.858, 3.93, 11.665], [5.698, 9.675, 11.196], [2.628, 7.058, 8.829], [5.298, 7.05, 8.07], [6.586, 6.3, 8.662], [8.262, 0.857, 15.271], [7.691, 7.498, 8.727], [8.712, 6.351, 10.865], [1.378, 5.684, 7.066], [2.472, 10.349, 13.813], [5.299, 9.624, 12.777], [9.135, 2.359, 10.073], [0.414, 0.097, 11.199], [4.754, 1.205, 6.552], [3.985, 2.627, 6.889], [7.098, 1.304, 10.636], [9.999, 2.198, 12.236], [5.816, 10.239, 8.523], [1.142, 0.468, 6.335], [5.1, 8.068, 13.228], [9.658, 3.0, 8.774], [1.69, 1.142, 13.107], [2.437, 2.69, 6.341], [1.869, 4.05, 13.053], [10.167, 6.987, 8.521], [7.428, 5.401, 11.253], [3.79, 3.783, 11.005], [6.543, 10.199, 13.65], [7.506, 3.908, 5.427], [1.819, 8.428, 10.781], [5.85, 0.412, 10.108], [3.308, 9.922, 7.645], [1.7, 8.981, 13.594], [5.055, 7.336, 6.482], [0.668, 9.393, 10.189], [9.048, 7.372, 9.622], [6.382, 5.518, 10.04], [7.753, 1.846, 12.991], [9.674, 8.691, 10.306], [2.881, 4.68, 12.037], [1.452, 8.335, 6.741], [1.031, 9.946, 8.741], [2.736, 7.14, 10.414], [1.943, 2.109, 10.576], [5.306, 8.948, 6.259], [2.107, 5.84, 11.141], [6.525, 6.112, 12.43], [5.923, 6.235, 5.617], [10.247, 4.506, 8.927], [1.723, 9.815, 7.319], [6.281, 4.722, 6.188], [6.855, 5.044, 7.677], [4.933, 3.802, 6.26], [8.547, 2.899, 7.596], [9.44, 5.187, 6.523], [0.447, 2.175, 8.189], [0.943, 2.064, 6.62], [4.836, 10.209, 7.217], [0.914, 1.564, 11.732], [8.324, 2.3, 11.505], [3.975, 10.434, 13.174], [0.957, 9.453, 20.058], [0.658, 6.564, 25.302], [0.653, 9.005, 25.364], [9.408, 2.617, 24.941], [2.404, 6.613, 23.344], [4.154, 6.562, 25.301], [2.405, 1.365, 23.36], [2.404, 7.859, 24.933], [4.192, 4.262, 19.831], [0.514, 8.728, 18.314], [9.405, 9.338, 23.551], [6.529, 10.364, 16.564], [5.907, 2.617, 24.941], [7.892, 7.701, 20.738], [5.988, 1.596, 21.096], [2.672, 7.952, 16.405], [2.252, 6.664, 21.231], [5.902, 6.617, 23.343], [5.676, 0.487, 19.493], [0.657, 5.2, 23.826], [2.405, 4.083, 23.544], [7.656, 9.005, 25.366], [0.656, 3.762, 25.36], [7.642, 0.308, 21.726], [9.405, 7.861, 24.934], [7.634, 5.306, 21.712], [9.417, 5.244, 19.728], [2.312, 5.568, 19.583], [4.143, 5.684, 21.557], [4.195, 0.249, 21.7], [9.36, 6.528, 21.263], [4.155, 10.452, 23.842], [0.62, 0.155, 21.754], [9.408, 6.613, 23.347], [0.78, 4.168, 19.702], [7.657, 10.453, 23.844], [5.907, 4.088, 23.546], [7.657, 1.32, 25.319], [2.406, 2.615, 24.942], [0.655, 10.452, 23.842], [9.409, 4.083, 23.542], [7.659, 5.199, 23.823], [0.659, 1.318, 25.318], [4.154, 9.004, 25.362], [9.371, 1.311, 21.261], [4.157, 1.318, 25.317], [9.946, 0.463, 19.441], [4.207, 2.812, 21.418], [0.705, 5.324, 21.68], [0.474, 2.672, 21.058], [5.907, 9.342, 23.554], [7.659, 3.762, 25.356], [5.906, 1.369, 23.36], [5.905, 7.86, 24.933], [4.898, 7.667, 17.288], [1.162, 9.395, 16.555], [3.604, 9.524, 17.88], [4.155, 5.199, 23.825], [2.404, 9.338, 23.551], [0.389, 7.816, 21.114], [9.406, 1.364, 23.361], [2.699, 8.421, 20.483], [7.654, 6.565, 25.297], [2.399, 0.407, 19.766], [2.434, 1.752, 21.22], [2.518, 3.059, 19.612], [5.852, 3.065, 19.596], [4.155, 3.76, 25.358], [7.538, 4.238, 19.608], [4.182, 9.732, 19.894], [6.118, 6.773, 21.218], [5.933, 2.156, 14.909], [4.301, 4.235, 17.788], [5.358, 8.221, 20.204], [9.539, 4.346, 15.869], [2.646, 4.341, 16.061], [8.485, 0.446, 17.659], [4.555, 1.484, 17.041], [7.351, 8.455, 18.223], [2.428, 0.264, 15.4], [7.737, 0.392, 16.489], [6.763, 6.59, 16.404], [6.024, 5.601, 19.608], [0.315, 0.711, 17.181], [0.928, 2.678, 15.243], [7.113, 4.51, 15.002], [10.494, 3.635, 17.946], [10.288, 8.602, 15.526], [9.533, 9.55, 13.41], [8.108, 3.893, 17.726], [9.39, 3.998, 17.169], [9.797, 0.585, 18.051], [7.985, 2.667, 20.799], [3.714, 8.353, 17.174], [3.774, 4.75, 16.633], [5.447, 6.624, 16.536], [4.58, 5.704, 15.94], [1.731, 6.377, 14.628]]}, "run_times": ["melt and quench of 2 cells with the learned potential PET-MAD, 64 runs (171 atoms): 2,115 to 7,243 s each on 4 vCPUs (AMD EPYC, Intel Xeon).", "r²SCAN relaxation, 126 runs (171 atoms): 145 to 894 s each on 16 vCPUs (AMD EPYC, Intel Xeon).", "HSE06 single point, 4 runs (171 atoms): 556 to 896 s each on 16 vCPUs (AMD EPYC, Intel Xeon)."]}